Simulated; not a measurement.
{"title": "Oxidant's insertion, on α-cristobalite SiO₂(101) with 4.9 single silanols per nm²: first SiMe₃(NMe₂) binds at O–H and loses NMe₂ as HNMe₂; and in this step O₃ enters the grafted atom's bond to Me", "sort": "oxidant's insertion", "process": "Steps of this sort occur in a co-reactant's half-cycle of atomic layer deposition. These molecules and this surface are one of many combinations that were calculated for comparison, and need not be a working process.", "equation": "O–SiMe₃* + O₃ → O–SiMe₂(OOOMe)*", "notation": "A star marks what is bound to the surface. The atoms before a grafted atom count the surface's hydrogens that its ligands have taken, and it may be bonded to more. Me is methyl and NMe₂ is dimethylamido.", "surface": "α-cristobalite SiO₂(101) with 4.9 single silanols per nm², carrying the product of O–H* + SiMe₃(NMe₂) → O–SiMe₃* + HNMe₂. Its Si atom is bonded to one O of the face's own", "molecules": ["SiMe₃(NMe₂), (dimethylamino)trimethylsilane (DMATMS)", "O₃, ozone"], "series": [{"series": "on α-cristobalite SiO₂(101) with 4.9 single silanols per nm²: first a precursor of Si binds at O–H and loses NMe₂ as HNMe₂; and in this step O₃ enters the grafted atom's bond to Me", "what_changes": "the rest of the precursor", "here": "SiMe₃(NMe₂)"}], "method": {"slab": "The slab was cut from the bulk crystal, with two sheets of tetrahedra. Its lowest layers are held at the bulk's places, and their cut bonds are capped with H. Its top was annealed with the learned potential PET-MAD-S 1.6, and r²SCAN+rVV10 then chose among several forms. The cell has r²SCAN+rVV10's own lattice constants. For this record DFT relaxed all but the 40 held atoms of the slab's 124 (Si₃₃C₃H₂₄O₆₄), in a periodic cell of 12.86 by 12.86 Å at 99° (1.63 nm²) that is 27.5 Å high.", "dft": "Plane-wave PAW DFT in our DFT code, with a cutoff of 540 eV (around which the plane waves fade out), the Γ point alone, Gaussian smearing of 0.01 eV and a dipole correction. Each gas is one molecule in a box, at the same cutoff. Structures were converged on r²SCAN+rVV10's own forces, to 0.03 eV/Å unless a doubt says otherwise, by our optimiser, in which a learned potential only chooses the next point. Each energy is then a single point with a search for lower electronic states, magnetic ones included. The values in HSE06-D3(BJ), rev-vdW-DF2 and RPBE are such single points on r²SCAN+rVV10's structures, and not those methods' own minima or saddles. RPBE has no dispersion term, so can put a state that dispersion binds, as it does a large adsorbed molecule, far too high.", "search": "Paths were searched with the potential PET-MAD (PET-MAD-S 1.6, learned from r²SCAN without spin), with D3(BJ) added. From 3 choices of reacting atoms it relaxed 201 poses with the bonds half made, tried to climb from 20 of them to saddles, and drove the bonds from 52 other starts, and found 2 paths, repeats included. A second learned potential made 129 further searches for saddles and relaxed 200 poses of the adsorbed gas. The path that is given began as the second potential's proposal. 4 of the lowest paths were then tried in DFT. The record gives one that runs downhill from the gas if there is one, and otherwise the lowest, preferring those without side reactions. Each saddle has a negative curvature in DFT, and was followed down on both sides. A lower path, or another reaction altogether, may exist. Any barrier between the gas and the path's start wasn't searched for in DFT.", "clusters": "A value “on a cluster” is the slab's in HSE06-D3(BJ), plus the named method's less HSE06-D3(BJ)'s on C3H10O4Si, which is cut from each structure around the reacting atoms, with H on its 1 cut bonds. A gas is its own cluster. Those runs are our DFT code's, all-electron and scalar-relativistic, with the functionals in x2c-TZVPPall with added diffuse functions, and with no counterpoise correction. CCSD(T) is on restricted Hartree–Fock orbitals, with a frozen core and frozen natural orbitals, in x2c-TZVPPall, and MP2 adds the step to x2c-QZVPPall with diffuse functions, without extrapolating. Whatever the cluster leaves out, such as most of a molecule's binding by dispersion, stays the hybrid's.", "zero_point_terms": "They are harmonic, from the vibrations of 17 atoms at and around the reacting bonds, with all the others held. Each is for r²SCAN+rVV10's own states, and needn't suit a method whose value is between others."}, "known_errors": ["This sort of step hasn't been checked against measurements. Where 17 of our saddles' energies from the gas were set against experiments, mostly for small molecules on silicon and metals, r²SCAN+rVV10 was off by 0.38 eV on average (70% of their mean size), and too low in 16. On the same structures the error was 0.30 eV (55%) in rev-vdW-DF2, 0.28 eV (51%) in RPBE.", "In 97 random steps of this kind, searched with one potential, a second search with twice the tries found a path more than 0.1 eV lower, or one with no barrier, in 16, where barriers averaged 0.9 eV. Three slower ones hadn't ended, and neither search can find a mechanism that wasn't among its routes.", "On our structures, mostly of non-metals, VASP's single points repeated 133 of r²SCAN+rVV10's barriers to 0.008 eV on average (1% of their mean size), and 159 reaction energies to 0.012 eV (1%). A finer k-mesh moved such values by under 0.01 eV on average (under 1%), and by 0.17 eV at most.", "Energies are electronic ones, extrapolated to no smearing, with no zero-point, thermal or entropy terms and no spin–orbit coupling. They hold for this slab and coverage, and the slab's size wasn't varied for this case."], "doubts": ["Ozone is partly a diradical, which one determinant describes poorly, so its barriers are less sure than the others'."], "reacting_bonds": {"site_and_mechanism": "with an end oxygen going to each atom", "bonds_to_form": ["Si112–O125", "C117–O127"], "bonds_to_break": ["Si112–C117"]}, "outcome": "One saddle was found on the path.", "values": [{"quantity": "barrier", "definition": "The energy of the saddle less that of the adsorbed complex. The path itself starts 0.19 eV above the latter, and no barrier between those two was calculated.", "eV": null}, {"quantity": "saddle's energy from the gas", "definition": "The energy of the saddle less that of the reactants apart. It's negative where the saddle lies below the gas's level.", "eV": null}, {"quantity": "reverse barrier", "definition": "The energy of the saddle less that of the path's end.", "eV": null}, {"quantity": "largest rise", "definition": "Each method's own largest rise from one state to a later one, between the reactants and the products, among the states that it calculated. In r²SCAN+rVV10 it's from the adsorbed complex to the saddle.", "eV": null}, {"quantity": "adsorption energy", "definition": "The energy of the adsorbed complex less that of the reactants apart. It's negative where the gas binds, before it reacts. Only places near the reacting sites were searched.", "eV": {"r²SCAN+rVV10": -0.36, "CCSD(T) on a cluster": null, "HSE06-D3(BJ)": -0.25, "rev-vdW-DF2": -0.28, "RPBE": 0.12, "ωB97M-V on a cluster": null}, "agreement": "The slab's 3 methods with dispersion agree on the sign, and span 0.11 eV, or 31% of r²SCAN+rVV10's value. RPBE, without dispersion, has the opposite sign to r²SCAN+rVV10.", "zero_point_term_to_add_eV": {"r²SCAN+rVV10": 0.03}}, {"quantity": "reaction energy", "definition": "The energy of the path's end less that of the reactants apart. It's negative where the step releases energy. The product is the minimum in which this path ends, and may not be the lowest.", "eV": {"r²SCAN+rVV10": -3.14, "CCSD(T) on a cluster": null, "HSE06-D3(BJ)": -3.08, "rev-vdW-DF2": -2.83, "RPBE": -2.15, "ωB97M-V on a cluster": null}, "agreement": "The slab's 3 methods with dispersion agree on the sign, and span 0.31 eV, or 10% of r²SCAN+rVV10's value. RPBE, without dispersion, has the same sign as r²SCAN+rVV10.", "zero_point_term_to_add_eV": {"r²SCAN+rVV10": 0.18}}, {"quantity": "reaction energy to the lowest product found", "definition": "The same equation's energy, to the lowest product of a separate search over sites and conformers, which a learned potential proposed and DFT relaxed. No path to that product was calculated. This case's series take this value. Its route or site, before it relaxed: with an end oxygen going to each atom. In it Si112 is bonded to O98, O125, C117 and C121; C113 is bonded to H114, H116, H115 and O127; O125 is bonded to O126 and Si112; O127 is bonded to O126 and C113.", "eV": {"r²SCAN+rVV10": -3.25, "HSE06-D3(BJ)": -3.17, "rev-vdW-DF2": -2.94, "RPBE": -2.22}, "agreement": "The slab's 3 methods with dispersion agree on the sign, and span 0.31 eV, or 10% of r²SCAN+rVV10's value. RPBE, without dispersion, has the same sign as r²SCAN+rVV10."}], "notes": ["No rate is given, since the barrier or the vibrations that were calculated don't support one.", "CCSD(T) on a cluster gave no energy for the arriving gas, the saddle and the adsorbed complex. A closed shell or a doublet on the cluster can't stand for the slab's spin.", "ωB97M-V on a cluster gave no energy for the arriving gas, the saddle and the adsorbed complex. A closed shell or a doublet on the cluster can't stand for the slab's spin."], "states": {"about": "All of these are r²SCAN+rVV10's, unless a key names another method. An atom's number is its place in the cell, and a bonded neighbour is any atom within about 1.3 times the sum of the covalent radii, which at a saddle can be a mere contact. Energies count from the surface before the step, with any arriving gas far away. An imaginary wavenumber is from DFT's curvature along a direction that the optimiser's model gave, so its size is a lower limit. Atoms' moments are Hirshfeld's. A slab's gap and edges are those of the whole thin slab at its k-points, surface states and underside included, so they aren't the material's own. Where a molecule has no bound empty level, its LUMO is a state of its box. The dipole is the whole cell's, and is positive where its positive end is on top.", "in_order": [{"state": "the surface before the step", "is": "a minimum", "lengths_Å": {"Si112–C117": 1.86}, "bonded_neighbours_Å": {"Si112": "O98 1.67, C121 1.86, C117 1.86, C113 1.86", "C117": "H118 1.09, H119 1.09, H120 1.09, Si112 1.86"}, "bader_charges_e": {"Si112": 3.05, "C117": -0.76}, "gap_eV": {"r²SCAN+rVV10": 5.97, "HSE06-D3(BJ)": 6.82}, "band_edges_from_the_vacuum_eV": {"r²SCAN+rVV10": {"highest_filled": -7.32, "lowest_empty": -1.35}, "HSE06-D3(BJ)": {"highest_filled": -7.99, "lowest_empty": -1.17}}, "dipole_e_Å": 0.13}, {"state": "the arriving gas", "is": "a molecule of O₃", "bonded_neighbours_Å": {"O125": "O126 1.27", "O127": "O126 1.27"}, "bader_charges_e": {"O125": -0.1, "O127": -0.1}, "moments_muB": {"molecule": 0.0, "O125": 0.34, "O127": -0.34}, "homo_lumo_gap_eV": {"r²SCAN+rVV10": 2.37, "HSE06-D3(BJ)": 4.42}}, {"state": "the adsorbed complex", "is": "a minimum off the path, the lowest that was found with the gas whole, which may lie at another site", "energy_eV": -0.36, "lengths_Å": {"O127–H109": 2.01, "O125–Si81": 3.32}, "bonded_neighbours_Å": {"Si81": "O85 1.61, O104 1.62, O78 1.62, O57 1.62", "H109": "O105 0.97", "O125": "O126 1.25", "O127": "O126 1.27"}, "bader_charges_e": {"Si81": 3.35, "H109": 0.63, "O125": -0.08, "O127": -0.16, "sum over the atoms from the gas": -0.01}, "moments_muB": {"cell": 0.0, "O127": -0.27, "O125": 0.27}, "gap_eV": {"r²SCAN+rVV10": 1.09, "HSE06-D3(BJ)": 2.72}, "dipole_e_Å": 0.22}, {"state": "the path's start", "is": "a minimum", "energy_eV": -0.17, "lengths_Å": {"Si112–O125": 4.42, "C117–O127": 3.63, "Si112–C117": 1.86}}, {"state": "the saddle", "is": "a saddle", "energy_eV": 0.61, "lengths_Å": {"Si112–O125": 1.88, "C117–O127": 3.03, "Si112–C117": 2.14}, "angles_deg": {"C117–Si112–O125": 74, "Si112–C117–O127": 71}, "imaginary_wavenumber_per_cm": 186, "bonded_neighbours_Å": {"Si112": "O98 1.71, O125 1.88, C113 1.87, C121 1.87, C117 2.14", "C117": "H118 1.08, H120 1.09, H119 1.09, Si112 2.14", "O125": "O126 1.45, Si112 1.88", "O127": "O126 1.25"}, "bader_charges_e": {"Si112": 3.0, "C117": -0.37, "O125": -0.57, "O127": -0.14, "sum over the atoms from the gas": -0.59}, "moments_muB": {"cell": 0.0, "O127": -0.5, "C117": 0.35, "O126": -0.3, "O125": 0.26}, "gap_eV": {"r²SCAN+rVV10": 1.75, "HSE06-D3(BJ)": 2.88}, "dipole_e_Å": -0.08}, {"state": "the path's end", "is": "a minimum", "energy_eV": -3.14, "lengths_Å": {"Si112–O125": 1.69, "C117–O127": 1.43, "Si112–C117": 4.39}, "bonded_neighbours_Å": {"Si112": "O98 1.64, O125 1.69, C113 1.85, C121 1.85", "C117": "H119 1.09, H118 1.09, H120 1.09, O127 1.43", "O125": "O126 1.46, Si112 1.69", "O127": "O126 1.42, C117 1.43"}, "bader_charges_e": {"Si112": 3.13, "C117": 0.49, "O125": -0.83, "O127": -0.57, "sum over the atoms from the gas": -1.47}, "gap_eV": {"r²SCAN+rVV10": 5.19, "HSE06-D3(BJ)": 6.78}, "dipole_e_Å": 0.15}]}, "structures": {"about": "Positions in Å of the reacting groups and the atoms that hold them, with the vacuum along +z. The slab is periodic in its plane, so two bonded atoms may be printed a cell apart. The minima and saddles are r²SCAN+rVV10's.", "the path's start": "O98 1.29 11.29 13.82; Si112 1.05 10.88 15.41; C113 1.96 12.15 16.42; C117 -0.78 10.94 15.73; H118 -1.01 10.81 16.79; H119 -1.32 10.16 15.18; H120 -1.19 11.90 15.41; C121 1.73 9.17 15.69; O125 -1.63 13.18 18.07; O126 -1.87 14.05 17.18; O127 -0.88 14.48 16.51", "the saddle": "O98 1.24 11.21 13.90; Si112 1.23 10.80 15.56; C113 2.06 12.34 16.20; C117 -0.89 10.60 15.33; H118 -1.52 10.42 16.19; H119 -0.85 9.75 14.65; H120 -1.07 11.55 14.84; C121 2.20 9.20 15.54; O125 0.59 10.19 17.22; O126 -0.19 10.98 18.15; O127 -0.32 12.19 17.85", "the path's end": "O98 1.25 11.25 13.87; Si112 1.34 10.82 15.46; C113 2.25 12.15 16.35; C117 -2.99 11.45 15.75; H118 -3.29 11.84 16.72; H119 -2.83 10.37 15.78; H120 -3.74 11.68 14.99; C121 2.03 9.11 15.64; O125 -0.21 10.63 16.10; O126 -0.80 11.95 16.29; O127 -1.80 12.10 15.29"}, "run_times": ["search for the lowest product with the learned potential PET-MAD and D3(BJ), 2 runs (127 to 134 atoms): 469 to 604 s each on 16 vCPUs (AMD EPYC, Intel Xeon).", "first guesses at the step's saddles with the learned potential PET-MAD and D3(BJ), 2 runs (127 to 134 atoms): 273 to 338 s each on 16 vCPUs (Intel Xeon).", "relaxations with a learned potential, and not DFT, 3 runs (124 to 127 atoms): 15 to 37 s each on one shared H100.", "checks of the proposed structures with the learned potential PET-MAD and D3(BJ), 3 runs (127 to 134 atoms): 32 to 311 s each on 8 vCPUs (AMD EPYC).", "r²SCAN+rVV10 relaxation in our DFT code, with the learned potential PET-MAD choosing the steps, 15 runs (112 to 127 atoms): 32 to 442 s each on 16 vCPUs (AMD EPYC).", "r²SCAN+rVV10 single point in our DFT code, with a search for lower electronic states, 18 runs (112 to 127 atoms): 43 to 239 s each on 16 vCPUs (AMD EPYC, Intel Xeon).", "r²SCAN+rVV10 relaxation of a molecule in our DFT code, with the learned potential PET-MAD choosing the steps, 3 runs (3 to 22 atoms): 18 to 55 s each on 8 vCPUs (AMD EPYC).", "r²SCAN+rVV10 single point of a molecule in our DFT code, with a search for lower electronic states, 3 runs (3 to 22 atoms): 31 to 55 s each on 8 vCPUs (AMD EPYC).", "search for the step's paths with the learned potential PET-MAD and D3(BJ) (127 atoms): 16,974 s on 16 vCPUs (AMD EPYC).", "searches for saddles and their ends with a learned potential, and not DFT, 3 runs (127 atoms): 10 to 529 s each on one shared H100.", "turning groups about their bonds, with no energies: 3 s on 4 vCPUs (AMD EPYC).", "r²SCAN+rVV10 search for saddles and their ends in our DFT code, with the learned potential PET-MAD choosing the steps (127 atoms): 3,578 s on 16 vCPUs (AMD EPYC).", "rev-vdW-DF2 single point in our DFT code, with a search for lower electronic states, 2 runs (124 to 127 atoms): 54 to 71 s each on 16 vCPUs (AMD EPYC).", "RPBE single point in our DFT code, with a search for lower electronic states, 2 runs (124 to 127 atoms): 34 to 42 s each on 16 vCPUs (AMD EPYC).", "HSE06-D3(BJ) single point in our DFT code, with a search for lower electronic states, 2 runs (124 to 127 atoms): 15 to 19 s each on one H200.", "ωB97M-V single point in our DFT code, with a search for lower electronic states (127 atoms): 29 s on one H200.", "rev-vdW-DF2 single point of a molecule in our DFT code, with a search for lower electronic states (3 atoms): 19 s on 8 vCPUs (AMD EPYC).", "RPBE single point of a molecule in our DFT code, with a search for lower electronic states (3 atoms): 10 s on 8 vCPUs (AMD EPYC).", "HSE06-D3(BJ) single point of a molecule in our DFT code, with a search for lower electronic states (3 atoms): 12 s on 8 vCPUs (AMD EPYC).", "rev-vdW-DF2 single points on 3 structures in our DFT code, with a search for lower electronic states (127 atoms): 508 s on 16 vCPUs (Intel Xeon).", "RPBE single points on 3 structures in our DFT code, with a search for lower electronic states (127 atoms): 256 s on 16 vCPUs (Intel Xeon).", "HSE06-D3(BJ) single points on 3 structures in our DFT code, with a search for lower electronic states (127 atoms): 1,423 s on 16 vCPUs (Intel Xeon).", "r²SCAN+rVV10 force constants by finite differences in our DFT code, 4 runs (124 to 127 atoms): 893 to 9,071 s each on 16 vCPUs (AMD EPYC, Intel Xeon).", "r²SCAN+rVV10 force constants by finite differences in our DFT code (3 atoms): 103 s on 8 vCPUs (AMD EPYC).", "single points of a molecule or a capped cluster in HSE06-D3(BJ), ωB97M-V, r²SCAN+rVV10, in a triple-zeta basis, in our DFT code, 2 runs (15 to 18 atoms): 11 to 16 s each on 8 vCPUs (AMD EPYC).", "CCSD(T) of a molecule or a capped cluster in a triple-zeta basis, with MP2 in a quadruple-zeta one, in our DFT code (15 atoms): 111 s on 8 vCPUs (AMD EPYC).", "CCSD(T) of a molecule or a capped cluster in a triple-zeta basis, with MP2 in a quadruple-zeta one, in our DFT code (18 atoms): 79 s on 16 vCPUs (AMD EPYC)."]}